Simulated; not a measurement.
{"formula": "W2Mn3Fe", "space_group": "P6_3/mmc", "property": "plasma frequency and Fermi velocity", "method": {"name": "r²SCAN", "program": "The DFT code and BoltzTraP2 26.3.1", "known_error": "In our tests on 28 metals, its plasma frequencies missed the measured ones by 13% in the median and were mostly too high, most of all in the magnets Fe and FeSn, at 1.7 and 2.6 times the measured."}, "notes": ["BoltzTraP2 interpolated the bands from 1365 irreducible k-points. The sums over the Fermi surface are at 300 K, without spin–orbit coupling, averaged over magnetic domains. The plasma frequency is Drude's, unscreened. All electrons are taken to have one mean free path λ, which isn't calculated. Correlations that make electrons heavier are left out.", "These are the figures of the magnetic order that is given, and can change much with that order.", "The remaining notes are on the crystal's structure and ground state.", "r²SCAN puts the magnetic metals Cr, Fe and Co too low in energy beside many of their compounds, so one that has been made can seem unstable, most of all where that element is among its competing phases.", "A non-collinear magnetic order, of which none was calculated, may be lower.", "r²SCAN can give a metal moments that are too large, or that the real one lacks, and can choose the wrong order."], "caution": "The crystal's structure or ground state is in some doubt; see the notes after the results.", "values": {"plasma_frequency_eV": 1.66, "rms_fermi_velocity_1e5_m_per_s": 1.55, "resistivity_times_mean_free_path_1e-16_ohm_m2": 29.8, "lowest_plasma_frequency_eV": 1.63, "highest_plasma_frequency_eV": 1.72, "resistivity_times_mean_free_path_along_best_axis_1e-16_ohm_m2": 28.1, "resistivity_times_mean_free_path_along_worst_axis_1e-16_ohm_m2": 30.7}, "structure": {"cell": {"a": 4.795, "c": 7.83}, "sites": [["W", "4f", "1/3", "2/3", 0.0647], ["Mn", "6h", 0.8301, 0.6602, 0.25], ["Fe", "2a", 0, 0, 0]], "relaxed_in": "r²SCAN", "starting_structure": "a calculated one from the Open Quantum Materials Database"}, "ground_state": {"method": "r²SCAN", "program": "dft", "energy_above_hull_meV_per_atom": 118, "magnetic_order": "antiferromagnetic", "kind_of_order_is_decided_in_this_method": false}, "notes_on_the_results": {"notes": ["The plasma frequency is 1.63 eV in the ab plane and 1.72 along c, with a root mean square of 1.66. On their own k-mesh, these sums have 0.57 states per eV and atom at the Fermi level.", "The resistivity times λ is 30.7 × 10⁻¹⁶ Ω m² in the ab plane and 28.1 along c, with a harmonic mean of 29.8.", "The remaining notes are on the crystal's structure and ground state.", "The magnetic order is undecided, since the lowest states are too close to rank with confidence.", "In its magnetic order, a distortion strains the crystal by up to 0.9% and shifts atoms by up to 0.09 Å, which is averaged out in the structure that is given."]}, "run_times": {"this_property": ["r²SCAN single point with band energies, 15 runs (24 atoms, 300 k-points, spin-polarised): from 77 s (bands at 73 k-points) to 2.6 min (bands at 273 k-points) on 16 vCPUs (AMD EPYC), summing to 30 min.", "BoltzTraP2, band interpolation and Boltzmann transport, 4 runs (24 atoms): from 5 s (22 bands, 73 irreducible k-points) to 13 s (24 bands, 1,365 irreducible k-points) on 4 vCPUs (AMD EPYC), summing to 31 s.", "Together these used 7.9 vCPU-hours."]}}